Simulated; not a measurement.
{"formula": "Rb5KBr6", "space_group": "C2/m", "property": "spin–orbit splittings at the band edges", "method": {"name": "r²SCAN with spin–orbit coupling", "program": "dft", "known_error": "In our tests on 11 semiconductors with no atom heavier than tellurium, r²SCAN's split-off energies were typically 5% under the measured ones (in Carrier and Wei, arXiv:cond-mat/0403409), while its gaps are usually too narrow, and its spin splittings have had only one test against measurement (Sakano et al., arXiv:1205.3005)."}, "notes": ["The bands, and so the gap, were made self-consistent with spin–orbit coupling, with no atom moved.", "The crystal has an inversion, which with time reversal keeps every level twofold, so no band's spins are split.", "The remaining notes are on the crystal's structure and ground state.", "The gap of a halide in r²SCAN+rVV10 is typically 25 to 35% too narrow, by our tests."], "values": {"r²SCAN_gap_without_the_coupling_eV": 4.99, "r²SCAN_gap_with_the_coupling_eV": 4.84, "valence_top_at": "Γ", "conduction_bottom_at": "Γ", "valence_spin_splitting_meV": 0, "valence_spin_splitting_coefficient_α_eV_Å": 0, "conduction_spin_splitting_meV": 0, "conduction_spin_splitting_coefficient_α_eV_Å": 0}, "structure": {"cell": {"a": 8.326, "b": 14.419, "c": 8.324, "beta": 109.49}, "sites": [["Rb", "2a", 0, 0, 0], ["Rb", "4g", 0, 0.3314, 0], ["Rb", "4h", 0, 0.1662, 0.5], ["K", "2d", 0, 0.5, 0.5], ["Br", "4i", 0.2566, 0, 0.7465], ["Br", "8j", 0.2445, 0.3371, 0.7452]], "relaxed_in": "r²SCAN+rVV10", "starting_structure": "a calculated one from the Alexandria database"}, "ground_state": {"method": "r²SCAN+rVV10", "program": "dft", "energy_above_hull_meV_per_atom": 5, "magnetic_order": "none"}, "notes_on_the_results": {"notes": ["Without the coupling, the valence edge at Γ has three levels within 2.9 meV. With it, the second pair of levels there lies 1.6 meV lower than the first, and the third 341 meV lower. The closest fit to one threefold level has a split-off energy of 340 meV. That doesn't count as a value, since without the coupling another level lies 302 meV lower, and the coupling here may be strong enough to mingle the two.", "Without the coupling, the conduction edge isn't a threefold level that lies clear of the other bands, so it gets no split-off energy."]}, "run_times": {"this_property": ["r²SCAN single point (12 atoms, 3×3×3 k-mesh): 7 s on 4 vCPUs (Intel Xeon).", "r²SCAN single point (12 atoms, 100 k-points): 8 s on 16 vCPUs (Intel Xeon).", "r²SCAN single point with band energies (12 atoms, 3×3×3 k-mesh, bands at 75 k-points): 12 s on 16 vCPUs (Intel Xeon).", "r²SCAN single point with band energies (12 atoms, 3×3×3 k-mesh, bands at 5 k-points): 11 s on 4 vCPUs (Intel Xeon).", "r²SCAN+SOC single point with band energies (12 atoms, 3×3×3 k-mesh, with a search for the band edges over many further k-points): 7 s on 16 vCPUs (AMD EPYC).", "Together these used 8.4 vCPU-minutes."]}}